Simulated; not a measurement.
{"formula": "Bi2GeSe4", "space_group": "R3m", "property": "Seebeck coefficient against doping and temperature", "of": {"carriers": "electrons"}, "method": {"name": "Boltzmann equation at a constant relaxation time, on HSE06's bands with spin–orbit coupling, as our own script fitted them to its levels and r²SCAN's", "program": "The DFT code and BoltzTraP2 26.3.1", "known_error": "In our tests on five undoped semimetals at 300 K, it had the wrong sign in two, and missed the measured coefficients by 8 to 79 μV/K, while it gave another, Fe₂VAl, a false gap of about 1 eV. In later tests with the DFT code on ScAs and WSi₂, whose bands overlap by over 1 eV, it had the right signs, and missed their small coefficients by up to 7 μV/K. In our tests on 16 doped crystals with gaps under 1 eV in r²SCAN, it missed 66 measured coefficients by 20 μV/K in the median, and nine in ten by under 70."}, "notes": ["BoltzTraP2 interpolated the bands from 416 k-points that symmetry leaves distinct, and misses further points near the edges by about 1 meV.", "Each mass is that of one parabolic band with as many electrons and the same conductivity or Seebeck coefficient. Those are of the electrons alone, and count the undoped crystal's own among them.", "The values without an axis are for grains of all orientations side by side.", "While one sign of carrier conducts, the coefficient depends on how the relaxation time changes with energy, and not on its length. The second set of values has scattering in proportion to the density of states, which in doped crystals missed measurements by more, nearly always falling short, and sometimes had the wrong sign.", "Doping only moves the Fermi level in the static crystal's bands, which is crude at 10²¹ per cm³. Phonon drag and polarons are left out, and whether the crystal can be so doped or so heated isn't calculated.", "The remaining notes are on the crystal's structure and ground state.", "Without spin–orbit coupling, the gap in r²SCAN+rVV10 of a compound of Pb, Bi or Po can be far wider than the real one, as it is in PbTe and Bi₂Te₃.", "With spin–orbit coupling a gap in r²SCAN+rVV10 is usually too narrow, so it needn't be nearer the real one than the gap without."], "caution": "Some of these results are doubtful; see the notes after them.", "structure": {"cell": {"a": 4.068, "c": 39.996}, "sites": [["Bi", "3a", 0, 0, 0], ["Bi", "3a", 0, 0, 0.4317], ["Ge", "3a", 0, 0, 0.5709], ["Se", "3a", 0, 0, 0.1378], ["Se", "3a", 0, 0, 0.2927], ["Se", "3a", 0, 0, 0.7147], ["Se", "3a", 0, 0, 0.8736]], "relaxed_in": "r²SCAN+rVV10", "starting_structure": "a calculated one, made by putting other elements into a structure from the Materials Project or the Crystallography Open Database and relaxing it with the learned potential PET-OMat"}, "values": {"net_doping_per_cm3": [1e+18, 1e+19, 1e+20, 1e+21], "seebeck_coefficient_microvolt_per_K": {"300 K": [46, -58, -81, -43], "600 K": [25, 3, -100, -70], "900 K": [1, -9, -83, -90]}, "seebeck_coefficient_with_scattering_by_density_of_states_microvolt_per_K": {"300 K": [66, 20, -67, 4], "600 K": [-18, -28, -80, 14], "900 K": [-49, -52, -71, 11]}, "seebeck_coefficient_by_axis_microvolt_per_K": {"a": {"300 K": [23, -81, -83, -37], "600 K": [5, -17, -105, -63], "900 K": [-15, -24, -90, -83]}, "c": {"300 K": [150, 91, -48, -67], "600 K": [146, 137, -20, -104], "900 K": [110, 103, -12, -125]}}, "conductivity_over_relaxation_time_1e18_per_ohm_m_s": {"300 K": [1.3, 1.3, 5.8, 49], "600 K": [3.8, 3.8, 6.2, 46], "900 K": [6.6, 6.6, 8.0, 43]}, "conductivity_over_relaxation_time_by_axis_1e18_per_ohm_m_s": {"a": {"300 K": [1.6, 1.7, 8.3, 60], "600 K": [4.9, 5.0, 8.7, 57], "900 K": [8.7, 8.7, 11, 54]}, "c": {"300 K": [0.67, 0.52, 0.97, 27], "600 K": [1.6, 1.5, 1.2, 24], "900 K": [2.5, 2.4, 2.0, 21]}}, "undoped_seebeck_coefficient_microvolt_per_K": {"300 K": 57, "600 K": 28, "900 K": 2}, "undoped_seebeck_coefficient_with_scattering_by_density_of_states_microvolt_per_K": {"300 K": 67, "600 K": -17, "900 K": -49}, "undoped_seebeck_coefficient_by_axis_microvolt_per_K": {"a": {"300 K": 35, "600 K": 8, "900 K": -14}, "c": {"300 K": 153, "600 K": 147, "900 K": 111}}, "undoped_conductivity_over_relaxation_time_1e18_per_ohm_m_s": {"300 K": 1.3, "600 K": 3.8, "900 K": 6.6}, "undoped_conductivity_over_relaxation_time_by_axis_1e18_per_ohm_m_s": {"a": {"300 K": 1.6, "600 K": 4.9, "900 K": 8.7}, "c": {"300 K": 0.7, "600 K": 1.6, "900 K": 2.5}}, "undoped_carriers_of_each_sign_per_cm3": {"300 K": 6.7e+18, "600 K": 3e+19, "900 K": 6.5e+19}, "fermi_level_above_the_conduction_band_bottom_eV": {"300 K": [-0.04, -0.02, 0.08, 0.47], "600 K": [-0.03, -0.02, 0.07, 0.45], "900 K": [-0.01, -0.01, 0.06, 0.43]}, "conductivity_mass_in_electron_masses": {"300 K": [0.44, 0.45, 0.48, 0.58], "600 K": [0.49, 0.49, 0.51, 0.61], "900 K": [0.53, 0.53, 0.54, 0.66]}, "seebeck_mass_in_electron_masses": {"300 K": [0.81, 0.8, 0.62, 1.4], "600 K": [0.63, 0.63, 0.57, 1.2], "900 K": [0.6, 0.6, 0.6, 1.1]}, "highest_power_factor_over_relaxation_time_1e10_W_per_m_K2_s": {"300 K": 8.8, "600 K": 22, "900 K": 35}, "doping_at_that_power_factor_per_cm3": {"300 K": 1e+21, "600 K": 1e+21, "900 K": 1e+21}, "seebeck_coefficient_at_that_power_factor_microvolt_per_K": {"300 K": -43, "600 K": -70, "900 K": -90}, "with_a_coefficient_of_at_least_100_microvolt_per_K": {"highest_power_factor_over_relaxation_time_1e10_W_per_m_K2_s": {"300 K": 4.6, "900 K": 30}, "doping_at_that_power_factor_per_cm3": {"300 K": 5e+19, "900 K": 7e+20}, "seebeck_coefficient_at_that_power_factor_microvolt_per_K": {"300 K": -117, "900 K": -100}}, "gap_of_these_bands_eV": 0.03}, "ground_state": {"method": "r²SCAN+rVV10", "program": "dft", "energy_above_hull_meV_per_atom": 47, "magnetic_order": "none"}, "notes_on_the_results": {"notes": ["The bands are r²SCAN's, corrected by a fit to HSE06's own levels at 45 k-points. Near the edges the fit misses a point that is left out of it by about 3 meV, on average.", "The bands have a gap of 0.03 eV, against next to no gap or overlap in r²SCAN with spin–orbit coupling. A narrow gap or an overlap can change much with the method, and these results with it. HSE06 was made self-consistent on a thin k-mesh, which can widen a narrow gap by about 0.05 eV.", "Within 0.3 eV of their bottom, the conduction bands have minima at a point near k = (0.02, 0.03, 1.41) (one valley, in one spin–orbit branch). Here k is in the reciprocal axes of the conventional cell. Valleys with a barrier of under 15 meV between them count as one. Where the coupling parts the spins, a valley that is named for a point may lie beside it.", "The undoped crystal's own electrons and holes change the coefficient by 10 μV/K or more up to 10¹⁹ per cm³ at 300 K, up to 10²⁰ at 600 K and up to 10²⁰ at 900 K, and the second set's often at heavier doping and lower temperature too. Those values, of which some even have their sign reversed, hang on the gap, and on giving electrons and holes the same relaxation time.", "The undoped values hang on the gap, and the coefficient above all on the assumption that electrons and holes have the same relaxation time. At 600 and 900 K the two sets disagree even in its sign, so the bands alone don't settle it.", "The highest power factor is sought among the dopings of 10¹⁷ to 10²¹ per cm³ that give the coefficient the carriers' own sign, and leave the Fermi level within 0.5 eV of the gap. At 300, 600 and 900 K it is still rising at one of those limits. At 300, 600 and 900 K its coefficient is under 100 μV/K in size, so the carriers' own conduction of heat would leave a poor thermoelectric.", "The remaining notes are on the crystal's structure and ground state.", "Another structure of this formula, one built by analogy with a form of PbBi₂Se₄, in space group R-3m, lies 20 meV per atom below the crystal."]}, "run_times": {"this_property": ["r²SCAN single point, 2 runs (7 atoms): 5 s (64 k-points) and 7 s (256 k-points) on 4 vCPUs (AMD EPYC 9R45).", "r²SCAN single point with band energies, 2 runs (7 atoms, 128 k-points): 16 s (bands at 22 k-points) and 23 s (bands at 89 k-points) on 4 vCPUs.", "r²SCAN+SOC single point with band energies, 6 runs (7 atoms, 98 k-points): from 13 s (bands at 16 k-points) to 42 s (bands at 104 k-points) on 16 vCPUs, summing to 2.4 min.", "r²SCAN+SOC single point with band energies (7 atoms, 98 k-points, bands at 4 k-points): 2.0 min on 4 vCPUs (AMD EPYC 7R43).", "Gaussian-process model of a hybrid's correction to the bands, 3 runs: 2 s each on 4 vCPUs (AMD EPYC), summing to 6 s.", "HSE06+SOC single point with band energies, 2 runs (7 atoms, 16 k-points, light settings): 2.7 min (bands at 23 k-points) and 3.0 min (bands at 18 k-points) on 16 vCPUs.", "BoltzTraP2, band interpolation and Boltzmann transport (7 atoms, 8 bands, 416 irreducible k-points): 15 s on 4 vCPUs (AMD EPYC).", "BoltzTraP2, band interpolation and search for valleys (7 atoms, 8 bands, 416 irreducible k-points): 15 s on 4 vCPUs (AMD EPYC).", "Together these used 2.4 vCPU-hours."]}}